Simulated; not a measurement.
{"formula": "Zn3Ta2O8", "space_group": "C2/c", "property": "barrier to an ion's migration", "of": {"ion": "Zn", "charge": 2, "mechanism": "interstitial", "path": "the easiest"}, "method": {"name": "r²SCAN in a supercell, on paths from nudged elastic bands in the learned potential PET-MAD", "program": "The DFT code, with UPET 0.3.1 and ASE 3.30 for the paths", "known_error": "For insulators' own interstitials we have compared only four barriers with measurements, and plain r²SCAN was 0.2 to 0.4 eV too low for F in three fluorites, and 0.06 for Ag in AgBr."}, "notes": ["The barrier is the least energy, above the lowest form of one isolated interstitial, at which the hops that were found join into an endless path. The energy to make the interstitial, its binding to other defects, and zero-point motion are left out.", "The supercell has 78 atoms and repeats every 8.9 Å, with the crystal's lattice held. The interstitial is made by adding Zn²⁺, against a uniform background charge, so no polaron goes with it.", "The potential's own figures, the hops' lengths and the size corrections come from structures that the learned potential PET-MAD relaxed and DFT didn't. The potential was trained on r²SCAN, and has no notion of charge.", "Each energy has its own size correction, for the strain between the defect and its periodic copies, which the potential finds in a cell of 312 atoms.", "The limiting hop is that of DFT's path, and needn't be the one that sets the potential's own barrier.", "An element's sites are numbered in the order in which the structure lists them.", "The search follows a limited number of forms and hops, and can miss a lower path.", "Fixed settings of the search for hops, unless a run says otherwise: BFGS relaxes the defect's forms to 0.015 eV/Å or for 150 steps, whichever comes first. Each hop is first relaxed halfway along, in up to 5 of the roomiest ways past the atoms in between. Only hops that may bear on a barrier, and a few more, get a band, by one of those ways. Another way gets one only if its middle lies below that band's top, so a lower way can be missed. A band starts with 5 to 9 images between its ends, and has springs of 1 eV/Å² and the improved tangent. FIRE moves it to 0.3 eV/Å or for 25 steps, and then, with its top image climbing and looser limits for the others, to 0.04 eV/Å or for 80 steps. A band that passes a resting place is split there. A top image that hasn't settled is then moved on its own, by BFGS. A hop is given up if its ends relax to other places, if over 0.12 eV/Å is left on its top image, or if an atom jumps over 2.2 Å between images. In a larger cell BFGS relaxes each form and saddle to 0.01 eV/Å or for 110 steps, with a saddle kept from moving along its band. Any band still running 120 minutes into the search is stopped, and so is any relaxation at 180 minutes.", "Fixed settings of DFT's correction of a hop: it takes up to 10 quasi-Newton steps, which start from the potential's force constants and move no atom over 0.2 Å. They end once the next is predicted to change the energy by under 0.02 eV, or 0.06 after the last that is allowed, and that change is added. A saddle whose first forces reach 0.15 eV/Å (rms) is also tested by a step off it, if any step is left.", "The values leave out spin–orbit coupling.", "The remaining notes are on the crystal's structure and ground state.", "In a wide-gap oxide of Ti, V, Nb, Ta, Mo or W, the gap in r²SCAN is typically 0 to 15% below the measured edge of absorption, by our tests."], "values": {"barrier_eV": 0.5, "path_crosses_the_crystal": "along c", "hops_calculated_in_DFT": [{"between": "form D and form E", "length_Å": 0.92, "saddle_above_the_lowest_form_eV": 0.38}, {"between": "form B and form E", "atoms_move_by_Å": [1.57, 1.34], "saddle_above_the_lowest_form_eV": 0.5}, {"between": "form D and form E", "atoms_move_by_Å": [1.75, 1.34, 1.03], "saddle_above_the_lowest_form_eV": 0.5}, {"between": "form C and form E", "atoms_move_by_Å": [1.86, 1.34, 1.16], "saddle_above_the_lowest_form_eV": 0.51}, {"between": "form C and form D", "atoms_move_by_Å": [2.57, 1.73, 1.16], "saddle_above_the_lowest_form_eV": 0.51}], "energy_above_the_lowest_form_eV": {"form A": 0.0, "the form that turned up along a path": 0.0, "form E": 0.38}, "neighbours_of_the_ion_that_moves_farthest": {"at_the_limiting_saddle": "3 O at 1.82 to 1.97 Å", "nearest_other_atom_there": "O at 2.52 Å", "nearest_O_there_had_they_not_moved": "1.62 to 2.02 Å"}, "size_correction_in_the_barrier_eV": 0.1, "by_the_learned_potential_alone": {"barrier_eV": 0.5, "energies_along_the_limiting_hop_without_size_correction_eV": [0.14, 0.21, 0.21, 0.27, 0.38, 0.45, 0.34], "limiting_hop_bows_by_Å": 0.0}}, "structure": {"cell": {"a": 8.866, "b": 8.41, "c": 9.504, "beta": 116.1}, "sites": [["Zn", "4e", 0, 0.2378, 0.25], ["Zn", "8f", 0.1579, 0.4778, 0.9954], ["Ta", "8f", 0.0813, 0.1424, 0.6272], ["O", "8f", 0.04, 0.1014, 0.1045], ["O", "8f", 0.0548, 0.3639, 0.5905], ["O", "8f", 0.15, 0.1345, 0.8552], ["O", "8f", 0.1968, 0.3767, 0.3547]], "relaxed_in": "r²SCAN", "starting_structure": "a calculated one from the Materials Project"}, "ground_state": {"method": "r²SCAN", "program": "dft", "energy_above_hull_meV_per_atom": 0, "magnetic_order": "none"}, "notes_on_the_results": {"notes": ["As the potential relaxes it, without DFT, the interstitial can rest in several forms. The lowest turned up only along one of the paths, and is spread out, with 3 Zn atoms off their sites in place of 2, whose sites span 2.86 Å. Form A, which is as low, is a pair of Zn atoms 5.32 Å apart, in place of one on a site of Zn2. Form B, which is 0.21 eV higher, is at (0.31, 0.12, 0.18), with 4 O at 1.97 to 2.02 Å, 2 more O at 2.43 to 2.78 Å and 3 Ta at 2.84 to 3.27 Å. Form C, which is 0.22 eV higher, is a pair of Zn atoms 2.64 Å apart, in place of one on a site of Zn2. Form D, which is 0.24 eV higher, is a pair of Zn atoms 2.68 Å apart, in place of one on a site of Zn2. Form E, which is 0.38 eV higher, is a pair of Zn atoms 3.01 Å apart, in place of one on a site of Zn2. Form F is 0.34 eV higher.", "The path also needs 1 other kind of hop, with a lower saddle, which this calculation left to the potential.", "On the potential's interstitial and saddle, r²SCAN found forces of 0.14 eV/Å (rms). Relaxing them in r²SCAN moved atoms by up to 0.13 Å. That took 1 step for the interstitial and 1 step for the saddle.", "Of 80 candidate hops, the potential has a finished band for 57. With no correction for the cell's size, it has the limiting hop's top at 0.45 eV. The lowest hops that this calculation left to the potential are one from form B to form C, of 1.16 Å, with its top at 0.18 eV; one from form B to form D, of 1.03 Å, at 0.23 eV; one from form A to form B, of 1.26 Å, at 0.27 eV. Those with no finished band include one from form B to form D, in which 2 atoms move, by 3.72 and 1.73 Å, whose roughly relaxed middle lies at 0.56 eV.", "By the potential alone, on structures that it relaxed and with its size corrections, joining hops into one network in the ac plane takes 0.26 eV more than its own easiest path.", "No barrier is given for all three directions, since the search in the learned potential failed to reach the saddle of a hop that may decide the barrier, and a second search, in PET-OMat, gave no sound path either.", "In the supercell the potential has 0.44 eV for the saddle that limits its own easiest path, and on the same structures, with no atom moved, a second potential, PET-OMat, has 0.36 eV."]}, "run_times": {"this_property": ["The learned potential PET-MAD, relaxations and nudged elastic bands for an interstitial's hops, then single points of the smaller cell in PET-OMat (79 atoms, at least 57 paths, minima and saddles relaxed again with 313 atoms): 2.2 h on 16 vCPUs (AMD EPYC).", "The learned potential PET-MAD, finite-difference Hessian to precondition DFT's steps, 8 runs (79 atoms): 49 to 80 s each on 4 vCPUs, summing to 7.5 min.", "r²SCAN single point, 16 runs (79 atoms, 1 k-point, charged cell): 17 to 23 s each on 4 vCPUs (AMD EPYC), summing to 5.2 min.", "Together these used 35 vCPU-hours."]}}